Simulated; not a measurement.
{"material": "amorphous Ge₂₆As₅Te₄₄Se₂₅", "family": "infrared chalcogenide glasses", "design": {"base": "Te", "second": "As", "second_percent": 5, "third": "Ge", "third_percent": 26, "fourth": "Se", "fourth_percent": 25}, "nominal_atomic_percent": {"As": 5.0, "Ge": 26.0, "Se": 25.0, "Te": 44.0}, "method": "One cell of this glass, which learned potentials quenched from the melt and DFT then relaxed. One cell's values scatter about the glass's. The melts were cooled under a load, which was chosen to bring six trial glasses near their measured densities. So fast a quench leaves more disorder than a real glass has, and the composition may really crystallise or unmix. VASP then calculated the cells in r²SCAN+rVV10 at one k-point, without spin. A cell counts as relaxed if no force is over 0.15 eV/Å. A learned potential proposes how the ions follow a strain or a field, and directions in which it slides are pinned. That can leave one cell's modulus a fifth too high. The moduli are Voigt's averages, an upper bound. Neighbours are counted within 0.4 Å of the sum of their covalent radii but not across four-membered rings, and their means are over the atoms. The mean bond length averages each kind of bond's median. The formation energy is from the elements' crystals and molecules, whose runs had their own cutoff and k-meshes, with no correction. The electrons' responses are plain r²SCAN's. The spectrum is of independent electrons on a finer mesh, with the empty bands raised by HSE06's shift. Tauc's line is fitted where α is 100,000 to 400,000 per cm. The index is at 1550 nm, from that spectrum alone. The index leaves out the defects' absorption, below the Tauc gap or under 0.25 eV in r²SCAN. A nearly gapless cell's index can be a fifth from the others'.", "check_against_measurements": {"summary": "Against measurements on chalcogenide films and glasses, this method's mean error, and its root-mean-square error in a change, were: density 3% low and 4% (32 cases, and 1 with no value); Young's modulus 14% low and 20% (32 cases); index 7% high and 11% (18 cases); dielectric constant κ 4% high and 24% (8 cases, and 2 with no value); Tauc gap 22% low and 29% (27 cases). Over amorphous materials of all sorts, they were 1% high and 2% for 50 bond lengths, and 1% high and 13% for 53 coordination numbers. Between like materials the Tauc gap did no better than predicting no change. There were too few cases to judge dielectric constant κ. No formation energy or thermal conductivity was compared.", "properties": {"density": {"bar": "met", "least_change_taken_as_resolved": "10%"}, "Young's modulus": {"bar": "missed, with an error in a change of 20%, against a bar of 13% and 44% for predicting no change", "least_change_taken_as_resolved": "22%"}, "refractive index": {"bar": "missed, with an error in a change of 11%, against a bar of 3.5% and 22% for predicting no change", "least_change_taken_as_resolved": "13%"}, "mean bond length": {"bar": "missed, with an error in a change of 2.7% among films, against a bar of 2% and 22% for predicting no change", "least_change_taken_as_resolved": "4%"}, "mean coordination number": {"bar": "missed, with an error in a change of 13% (15% among films), against a bar of 10% and 69% for predicting no change", "least_change_taken_as_resolved": "17%"}}, "failed": {"Tauc gap, between like materials": "an error in a change of 29%, against a bar of 9% and 24% for predicting no change"}}, "atoms_in_the_cell": {"As": 6, "Ge": 26, "Se": 25, "Te": 44}, "density_g_per_cm3": 5.108, "youngs_modulus_gpa": 23.633, "mean_coordination": 2.594, "mean_bond_length_angstrom": 2.563, "formation_energy_ev_per_atom": -0.029, "static_dielectric_constant": 17.795, "refractive_index": 3.768, "tauc_gap_ev": 0.818, "bulk_modulus_gpa": 16.48, "shear_modulus_gpa": 9.371, "electronic_dielectric_constant": 12.037, "hse06_gap_between_levels_at_gamma_ev": 0.827, "failures": [], "structure_from_the_learned_potential": {"cubic_cell_side_angstrom": 14.693, "positions_angstrom": {"As": [[3.943, 11.214, 10.676], [11.436, 4.967, 7.602], [5.795, 8.795, 14.239], [0.212, 14.5, 9.631], [9.451, 6.842, 14.616], [12.706, 14.264, 1.758]], "Ge": [[5.589, 13.556, 4.385], [4.957, 8.025, 6.69], [10.857, 1.402, 13.407], [2.472, 13.706, 2.327], [11.253, 13.339, 7.808], [5.87, 14.019, 12.095], [2.878, 3.616, 5.869], [8.839, 8.017, 2.022], [8.361, 1.789, 13.884], [9.772, 8.199, 9.02], [7.89, 11.645, 9.916], [2.513, 2.741, 3.55], [3.542, 7.788, 10.053], [5.632, 4.374, 7.946], [9.19, 14.335, 2.968], [10.784, 11.058, 1.237], [3.646, 3.648, 9.207], [10.358, 5.751, 4.21], [11.212, 6.996, 6.157], [4.691, 9.815, 3.742], [8.493, 13.271, 6.332], [10.905, 3.42, 1.451], [6.129, 14.258, 1.115], [6.912, 2.47, 10.694], [5.274, 11.936, 8.052], [11.396, 13.77, 10.264]], "Se": [[10.161, 0.261, 6.419], [2.602, 2.098, 7.708], [11.783, 5.467, 2.325], [11.915, 14.051, 14.166], [7.967, 12.352, 4.195], [5.212, 4.07, 5.651], [8.587, 3.357, 1.136], [9.614, 11.562, 7.561], [8.159, 6.396, 3.607], [6.337, 0.864, 3.08], [7.927, 9.165, 10.163], [7.444, 2.934, 8.437], [5.291, 0.797, 13.94], [9.255, 8.17, 6.705], [7.765, 0.26, 11.021], [11.294, 12.742, 3.078], [2.825, 0.447, 4.205], [13.512, 12.998, 10.897], [4.535, 2.466, 11.082], [12.174, 3.282, 14.133], [10.555, 9.291, 3.019], [4.812, 7.389, 4.401], [8.096, 3.736, 12.27], [2.795, 8.268, 7.633], [4.433, 12.571, 1.494]], "Te": [[7.054, 6.541, 13.646], [2.451, 9.288, 1.571], [6.392, 11.553, 12.474], [3.859, 13.868, 10.409], [13.279, 1.464, 8.35], [13.721, 7.074, 9.525], [8.482, 13.423, 0.482], [6.265, 10.21, 6.18], [11.642, 1.603, 3.159], [9.847, 3.768, 5.812], [0.843, 11.897, 3.338], [2.753, 10.679, 12.983], [13.422, 12.446, 6.698], [0.193, 3.651, 2.789], [13.227, 8.641, 6.158], [0.722, 1.625, 11.479], [6.24, 14.298, 7.109], [2.21, 5.45, 10.402], [3.594, 3.75, 14.307], [11.154, 1.617, 10.792], [1.065, 0.5, 0.734], [1.503, 11.135, 9.318], [12.725, 5.756, 11.777], [14.45, 6.476, 13.869], [3.891, 7.24, 0.403], [1.154, 9.037, 11.395], [9.971, 12.131, 11.592], [2.102, 10.38, 5.399], [1.205, 5.61, 6.37], [12.085, 9.38, 9.478], [9.955, 9.026, 13.255], [2.78, 12.621, 7.054], [1.638, 7.546, 3.719], [6.276, 6.762, 8.585], [9.923, 5.655, 9.654], [13.979, 3.806, 5.456], [4.316, 4.098, 2.25], [13.649, 8.324, 3.43], [13.453, 10.782, 0.638], [6.937, 9.78, 1.723], [14.174, 0.325, 5.963], [0.86, 3.886, 14.307], [12.707, 9.286, 13.152], [1.928, 14.263, 12.896]]}}, "structure_relaxed_by_dft": {"cubic_cell_side_angstrom": 14.777, "positions_angstrom": {"As": [[4.14, 11.289, 10.908], [11.541, 5.051, 7.675], [5.932, 8.797, 14.207], [0.295, 14.554, 9.719], [9.61, 6.843, 14.639], [12.716, 14.051, 1.781]], "Ge": [[5.513, 13.559, 4.468], [4.961, 8.091, 6.78], [10.831, 1.236, 13.414], [2.407, 13.926, 2.328], [11.317, 13.433, 7.853], [6.082, 14.126, 12.18], [2.925, 3.677, 5.878], [8.896, 7.889, 2.003], [8.392, 1.815, 14.014], [9.879, 8.33, 9.051], [7.975, 11.737, 9.957], [2.49, 2.816, 3.573], [3.491, 7.781, 10.12], [5.726, 4.383, 7.934], [9.272, 14.477, 3.128], [10.624, 11.035, 1.441], [3.768, 3.653, 9.22], [10.384, 5.682, 4.252], [11.3, 7.03, 6.12], [4.769, 9.974, 3.832], [8.476, 13.404, 6.366], [10.828, 3.31, 1.449], [6.153, 14.467, 1.235], [7.019, 2.409, 10.666], [5.216, 12.029, 8.143], [11.548, 13.829, 10.303]], "Se": [[10.205, 0.257, 6.443], [2.649, 2.151, 7.721], [11.743, 5.361, 2.311], [11.72, 13.953, 14.319], [7.911, 12.426, 4.268], [5.282, 4.098, 5.633], [8.452, 3.23, 1.215], [9.549, 11.724, 7.701], [8.186, 6.262, 3.595], [6.204, 0.892, 3.24], [7.992, 9.249, 10.159], [7.611, 3.008, 8.466], [5.879, 1.137, 14.007], [9.417, 8.312, 6.717], [7.949, 0.222, 11.002], [11.203, 12.771, 3.262], [2.718, 0.5, 4.266], [13.66, 13.0, 10.91], [4.662, 2.429, 11.075], [11.907, 3.254, 14.109], [10.57, 9.146, 3.094], [4.876, 7.538, 4.462], [8.143, 3.641, 12.338], [2.771, 8.208, 7.66], [4.31, 12.904, 1.204]], "Te": [[7.242, 6.549, 13.621], [2.544, 9.333, 1.522], [6.404, 11.689, 12.854], [3.947, 13.937, 10.632], [13.438, 1.488, 8.497], [13.755, 7.204, 9.482], [8.495, 13.601, 0.609], [6.267, 10.303, 6.304], [11.769, 1.519, 3.05], [9.998, 3.73, 5.911], [0.923, 11.978, 3.315], [2.76, 10.616, 13.042], [13.459, 12.564, 6.676], [0.181, 3.78, 2.809], [13.312, 8.688, 5.957], [0.772, 1.539, 11.622], [6.188, 14.396, 7.095], [2.25, 5.392, 10.409], [3.506, 3.7, 14.412], [11.211, 1.599, 10.83], [0.839, 0.494, 0.775], [1.703, 11.236, 9.402], [12.785, 5.964, 11.818], [14.47, 6.584, 13.964], [3.965, 7.289, 0.252], [1.187, 8.987, 11.359], [10.099, 12.154, 11.594], [2.172, 10.455, 5.373], [1.207, 5.649, 6.382], [12.182, 9.525, 9.582], [10.049, 9.13, 13.406], [2.79, 12.712, 7.043], [1.726, 7.578, 3.675], [6.404, 6.775, 8.523], [10.001, 5.777, 9.69], [14.07, 3.823, 5.481], [4.236, 4.245, 2.218], [13.773, 8.079, 3.288], [13.31, 11.101, 0.831], [7.037, 9.686, 1.652], [14.152, 0.428, 6.009], [0.771, 3.999, 14.379], [12.774, 9.546, 13.358], [2.154, 14.448, 13.132]]}}, "run_times": ["melt and quench on a learned NEP in LAMMPS, and an anneal on PET-MAD-S 1.6, 6 runs (99 to 101 atoms): 901 to 1,135 s each on 4 vCPUs (AMD EPYC).", "r²SCAN+rVV10 relaxation in VASP, 6 runs (99 to 101 atoms): 585 to 2,049 s each on 16 vCPUs (AMD EPYC, Intel Xeon).", "r²SCAN response to a field in VASP, with no result: 107 s on 16 vCPUs (AMD EPYC).", "r²SCAN+rVV10 elastic constants in VASP, 6 runs (99 to 101 atoms): 821 to 1,575 s each on 16 vCPUs (AMD EPYC, Intel Xeon).", "HSE06 levels in VASP, 4 runs (99 to 101 atoms): 235 to 271 s each on 16 vCPUs (AMD EPYC).", "r²SCAN optical spectrum in VASP, 4 runs (99 to 101 atoms): 441 to 905 s each on 16 vCPUs (AMD EPYC, Intel Xeon).", "r²SCAN response to a field in VASP, 3 runs (99 to 101 atoms): 1,669 to 3,100 s each on 16 vCPUs (Intel Xeon).", "r²SCAN+rVV10 force constants in VASP, 3 runs (99 to 101 atoms): 530 to 949 s each on 16 vCPUs (AMD EPYC, Intel Xeon)."]}